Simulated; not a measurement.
{"formula": "Ti2MnGa", "space_group": "P4/mmm", "property": "magnetic ground state among collinear orders", "method": {"name": "r²SCAN", "program": "dft", "known_error": "On metals of V to Ni other than oxides and halides in our tests, it told rightly whether a magnet has a net moment or is an antiferromagnet in 82 of 96, made strong magnets' net moments 14% too large on average, and gave moments to 13 of 22 that have no magnetic order. Its competing phases and elements may have used any of our builds. Put on one zero, their energies agreed within 0.13 meV per atom in nine of ten, but about one magnetic run in fifty ended in another state."}, "notes": ["The moments are spins alone, and a site's is that within a sphere whose radius is about 0.4 of its atom's shortest bond.", "Moments that are too large can reverse the polarisation's sign, as they do in iron.", "In our tests r²SCAN made most magnetic metals' net moments too large, a few by over half. A weak moment can be several times too large, and even a large one may not be real."], "caution": "Some of these results are doubtful; see the notes after them.", "values": {"magnetic_order": "ferrimagnetic", "kind_of_order_is_decided_in_this_method": true, "net_moment_μB_per_formula_unit": 1.5, "magnetisation_T": 0.28, "site_moments_μB": {"Ti": -0.85, "Mn": 3.56}, "spin_polarisation_at_fermi_level_percent": -22, "list_of_orders": [{"order": "parallel spins on Mn with Ti opposed", "energy_meV_per_magnetic_atom": 0}, {"order": "spins opposed in half of the Mn–Mn pairs at 3.94 Å and none at 3.99 Å", "energy_meV_per_magnetic_atom": 73}, {"order": "spins opposed in all of the Mn–Mn pairs at 3.94 Å and none at 3.99 Å", "energy_meV_per_magnetic_atom": 194}, {"order": "spins opposed in none of the Mn–Mn pairs at 3.94 Å and all at 3.99 Å", "energy_meV_per_magnetic_atom": 229}]}, "structure": {"cell": {"a": 3.983, "c": 3.943}, "sites": [["Ti", "2e", 0, 0.5, 0.5], ["Mn", "1a", 0, 0, 0], ["Ga", "1c", 0.5, 0.5, 0]], "relaxed_in": "r²SCAN", "starting_structure": "a calculated one from the Alexandria database"}, "ground_state": {"method": "r²SCAN", "program": "dft", "energy_above_hull_meV_per_atom": 44}, "notes_on_the_results": {"notes": ["By their coarse meshes of k-points, the list's energies can be several meV off.", "The polarisation is averaged over about 0.1 eV, and is negative since it favours the minority spin.", "The crystal's relaxation moved far from the starting structure.", "The crystal lies 44 meV per atom above another structure of this formula, one from the Materials Project in space group F-43m.", "This is the lowest state found from 12 collinear starts. The list's distances and energies, per Mn, are from rougher runs with fewer k-points, on the structure relaxed from parallel spins. With the two compared states relaxed and with the full k-points, the best other state of short period whose large spins aren't parallel (spins opposed in all of the pairs at 3.94 Å and none at 3.99 Å) lies 161 meV per Mn higher. An order that turns over less often, as with two layers up and two down, or unevenly, as with one spin in four, lies closer to parallel spins, at +62 meV per Mn with the full k-points, but isn't counted as the best other state. The list leaves out further states, from +302 up."]}}